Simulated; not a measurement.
{"material": "amorphous SiO₂/largely crystalline HfO₂ with an oxide layer of 50% B and 50% P", "family": "dipole layers between amorphous silica and largely crystalline hafnia", "design": {"dopant": "P", "codopant": "B", "share": 50}, "added_cations_1e14_per_cm2": {"B": 3.63, "P": 3.63}, "method": "Learned potentials made this structure. NEP89 quenched the two films, and PET-MAD relaxed them, and then, with every mass set to 25 u, melted the middle of the stack at 5000 K, held it at 3200 K for 4.5 ps, cooled it to 1400 K in 9 ps and then to 100 K, and relaxed it. r²SCAN at 500 eV (PAW, Γ point, dipole correction) then relaxed it for up to 12 steps, towards 0.12 eV/Å. Atoms tagged 0 stayed where the potentials put them, and those tagged 2 moved as one body. The undoped stacks' and crystalline oxides' values were calculated beforehand in the DFT code, with the same PAW files. A threshold shift is the vacuum step of a blank, which is the same stack with a layer of HfO₂, less this stack's. In trials with P alone, no chain of bonds joined the silica to the hafnia in 3 of 16 cells. The shift of such a cell is that of two separate faces with the oxide between them, and not of a bonded gate stack.", "check_against_measurements": "This method missed its check: for six elements, differences between mean shifts were 0.32 V off, where 0.25 was allowed and predicting no change gives 0.44. That supports a large change's direction, and not its size. The other quantities are unchecked. No measured shift was compared for B. No measured shift was compared for P.", "limits": "There is no silicon channel, gate metal or fixed charge, and the layer was put at the interface by hand. The potentials have no explicit long-range electrostatics. PET-MAD's energies favour large dipoles more than r²SCAN's do, so it probably exaggerates differences between layers. The slab's free faces can set its gap. The melt's height is fixed by an assumed volume for each oxide, which the added thickness mostly repeats.", "note": "This is one small glass. Its step scatters from glass to glass by 0.6 to 1.2 V, depending on the layer, so only the mean of many is a prediction. A state's shares are as the DFT code divides it among the atoms, and another division would give other shares.", "zero_of_the_shifts": "The blank only adds HfO₂ to HfO₂, which should shift nothing, yet its vacuum step lies 0.26 ± 0.05 V from that of the stack with no layer, for an unknown cause. So the zero of these shifts is unsure by about that much, and those from the blank were mostly more negative than the measured ones.", "threshold_shift_of_all_cells_V": {"mean": -0.343, "standard_error": 0.113, "cells": 126, "mean_from_the_stack_with_no_layer": -0.078}, "r2SCAN": {"vacuum_step_hafnia_less_silica_eV": -0.198, "slab_gap_eV": 4.128, "highest_filled_state_shares": {"Si": 0.0, "O": 0.95, "Hf": 0.04, "P": 0.0, "B": 0.0}, "lowest_empty_state_shares": {"Si": 0.27, "O": 0.71, "Hf": 0.01, "P": 0.01, "B": 0.0}, "threshold_shift_V": -0.764, "largest_force_left_eV_per_angstrom": 0.098, "dopants": {"B": {"effective_coordination_number": 2.96, "oxygen_bond_angstrom": 1.371, "share_of_its_oxygens_on_Si": 0.36, "share_of_its_oxygens_on_Hf": 0.55}, "P": {"effective_coordination_number": 3.87, "oxygen_bond_angstrom": 1.534, "share_of_its_oxygens_on_Si": 0.33, "share_of_its_oxygens_on_Hf": 0.53}}, "Si_O_Si_bridges": 42, "oxygens_on_one_Si": 12, "O_O_bonds": 0}, "structure_from_the_learned_potentials": {"cell_angstrom": [10.5, 10.5, 29.0], "elements": "Si O Si O O Si Si O Si O O O O Si O Si O O O O Si O Si O O Si Si Si O O O O Si O O Si O O O Si O O O Si O Si O O O O O O O Si Si O O O O O O O Si Si Si O Si O O Si O O Hf Hf Hf Hf Hf O O O Hf Hf O Hf Hf O O O O O O Hf O O O O O O Hf Hf O Hf O O O O O O Hf O O O Hf O Hf O Hf Hf O O O O O Hf O Hf O O O O O Hf Hf O Hf Hf O O O O O O O O O P O O O O O O B O B P P O B O P O B O O O O O", "tags": "111100101001000000000101111000010101001010100010101100110001111111110011222122222111221121121212111112121112121222121121221212121221122121112122111111111111111111111111", "positions_angstrom": [[7.394, 4.833, 8.875], [5.651, 2.417, 11.726], [0.57, 0.807, 11.524], [7.126, 0.106, 12.684], [0.617, 8.298, 5.508], [5.634, 7.336, 8.189], [6.861, 3.414, 11.313], [6.863, 6.361, 8.639], [9.802, 8.268, 15.574], [8.092, 10.269, 7.585], [0.619, 5.64, 5.644], [4.904, 7.969, 9.485], [3.835, 1.949, 5.018], [0.667, 4.243, 6.474], [4.625, 6.351, 7.363], [8.202, 0.136, 5.99], [4.425, 3.103, 7.26], [7.179, 9.641, 5.178], [0.771, 4.534, 8.073], [8.822, 2.155, 8.219], [4.677, 1.736, 8.098], [6.535, 3.755, 9.739], [8.435, 2.931, 6.852], [2.424, 8.912, 9.655], [7.13, 4.881, 11.964], [3.061, 5.364, 10.918], [4.271, 2.727, 10.977], [1.352, 7.004, 6.104], [7.817, 1.752, 5.867], [5.42, 7.312, 5.017], [9.778, 3.491, 6.152], [10.261, 8.819, 9.748], [3.579, 0.453, 5.661], [8.129, 2.473, 11.652], [2.006, 3.444, 6.042], [3.689, 8.28, 10.502], [9.753, 10.49, 5.51], [1.272, 7.04, 7.738], [3.309, 6.889, 11.302], [5.799, 8.831, 5.583], [4.146, 9.211, 11.739], [2.869, 7.014, 5.556], [0.693, 2.428, 11.864], [7.788, 0.97, 8.633], [6.238, 1.427, 8.422], [0.658, 9.84, 6.006], [8.673, 5.023, 9.941], [2.009, 0.063, 5.451], [8.818, 7.182, 11.314], [0.725, 9.852, 7.615], [7.867, 0.398, 10.113], [0.808, 8.826, 15.91], [3.978, 0.544, 7.239], [3.627, 3.347, 5.864], [10.291, 7.68, 10.877], [0.949, 0.6, 9.96], [5.976, 8.555, 7.176], [4.214, 4.76, 5.265], [7.401, 4.099, 7.375], [2.678, 5.382, 9.361], [0.601, 8.194, 12.169], [3.995, 1.967, 9.583], [8.513, 5.605, 11.519], [1.24, 5.865, 8.842], [8.094, 0.829, 11.658], [4.29, 4.35, 10.956], [1.03, 9.661, 9.184], [9.473, 5.218, 12.871], [4.566, 9.791, 5.1], [4.319, 6.324, 5.76], [9.61, 0.385, 11.972], [0.502, 6.38, 10.182], [6.814, 4.408, 22.452], [9.402, 2.655, 23.55], [4.151, 9.657, 23.543], [1.387, 3.31, 16.11], [9.404, 9.655, 23.548], [8.255, 0.908, 23.976], [5.405, 6.156, 21.967], [2.684, 6.157, 22.162], [1.568, 4.408, 22.454], [7.801, 7.7, 18.443], [3.607, 5.616, 18.762], [0.092, 2.661, 19.823], [9.401, 6.154, 23.549], [5.445, 4.411, 23.926], [1.369, 0.942, 20.201], [6.213, 2.915, 18.126], [0.195, 7.91, 23.916], [6.715, 7.779, 20.35], [7.061, 7.276, 13.365], [1.568, 7.908, 22.446], [2.694, 1.923, 16.382], [8.254, 4.408, 23.978], [1.747, 3.206, 14.01], [0.194, 4.403, 23.924], [5.443, 5.353, 14.161], [9.23, 0.629, 19.842], [5.116, 6.424, 19.856], [2.591, 1.205, 18.203], [8.942, 5.859, 18.819], [6.817, 7.903, 22.448], [3.348, 2.794, 19.157], [2.681, 2.66, 22.166], [4.382, 0.536, 19.065], [4.8, 8.799, 14.011], [1.099, 10.008, 18.0], [0.156, 2.65, 21.968], [5.173, 2.443, 19.686], [7.935, 6.154, 22.156], [6.788, 0.942, 20.307], [5.402, 2.666, 21.967], [6.818, 0.908, 22.448], [2.681, 9.659, 22.155], [0.256, 9.615, 19.848], [5.444, 0.909, 23.915], [6.99, 9.261, 14.137], [5.448, 9.475, 19.741], [8.255, 7.901, 23.976], [6.454, 6.097, 18.324], [7.93, 2.66, 22.161], [3.004, 7.912, 23.973], [7.482, 9.806, 18.873], [4.152, 2.659, 23.552], [4.123, 8.073, 20.158], [1.565, 0.908, 22.448], [9.44, 8.141, 19.632], [3.004, 0.906, 23.974], [1.326, 7.96, 20.377], [0.153, 9.659, 21.962], [5.445, 7.908, 23.919], [4.736, 8.674, 16.237], [7.436, 4.363, 18.701], [3.004, 4.411, 23.983], [4.153, 6.158, 23.552], [0.172, 6.335, 19.762], [5.404, 9.654, 21.96], [8.95, 7.931, 16.875], [6.158, 9.976, 15.739], [8.812, 3.261, 19.526], [0.16, 6.153, 21.969], [0.939, 4.451, 20.271], [0.195, 0.903, 23.922], [7.927, 9.655, 22.166], [10.048, 6.812, 14.736], [1.873, 3.176, 12.536], [1.947, 4.609, 11.922], [10.103, 4.35, 15.2], [2.558, 8.565, 13.419], [5.613, 8.446, 18.01], [6.284, 7.278, 15.646], [1.542, 10.41, 12.444], [1.627, 9.435, 16.825], [2.963, 9.712, 16.696], [1.531, 9.057, 12.691], [2.728, 6.038, 17.575], [9.393, 5.446, 14.443], [3.403, 7.071, 16.712], [7.912, 0.33, 19.637], [2.444, 4.806, 16.676], [6.502, 6.319, 14.448], [7.892, 5.445, 14.892], [3.86, 8.866, 13.076], [0.743, 2.537, 17.894], [6.22, 4.387, 20.307], [8.946, 9.207, 14.61], [3.099, 2.35, 12.059], [1.337, 6.463, 18.099]]}, "structure_after_r2SCAN": {"cell_angstrom": [10.5, 10.5, 29.0], "elements": "Si O Si O O Si Si O Si O O O O Si O Si O O O O Si O Si O O Si Si Si O O O O Si O O Si O O O Si O O O Si O Si O O O O O O O Si Si O O O O O O O Si Si Si O Si O O Si O O Hf Hf Hf Hf Hf O O O Hf Hf O Hf Hf O O O O O O Hf O O O O O O Hf Hf O Hf O O O O O O Hf O O O Hf O Hf O Hf Hf O O O O O Hf O Hf O O O O O Hf Hf O Hf Hf O O O O O O O O O P O O O O O O B O B P P O B O P O B O O O O O", "tags": "111100101001000000000101111000010101001010100010101100110001111111110011222122222111221121121212111112121112121222121121221212121221122121112122111111111111111111111111", "positions_angstrom": [[7.398, 4.836, 8.871], [5.66, 2.444, 11.724], [0.578, 0.824, 11.492], [7.112, 0.136, 12.64], [0.617, 8.298, 5.508], [5.634, 7.336, 8.189], [6.879, 3.421, 11.306], [6.863, 6.361, 8.639], [9.825, 8.36, 15.434], [8.092, 10.269, 7.585], [0.619, 5.64, 5.644], [4.916, 7.983, 9.47], [3.835, 1.949, 5.018], [0.667, 4.243, 6.474], [4.625, 6.351, 7.363], [8.202, 0.136, 5.99], [4.425, 3.103, 7.26], [7.179, 9.641, 5.178], [0.771, 4.534, 8.073], [8.822, 2.155, 8.219], [4.677, 1.736, 8.098], [6.55, 3.752, 9.729], [8.435, 2.931, 6.852], [2.431, 8.905, 9.6], [7.14, 4.895, 11.937], [3.086, 5.387, 10.878], [4.288, 2.746, 10.964], [1.352, 7.004, 6.104], [7.817, 1.752, 5.867], [5.42, 7.312, 5.017], [9.778, 3.491, 6.152], [10.268, 8.821, 9.729], [3.579, 0.453, 5.661], [8.148, 2.483, 11.628], [2.006, 3.444, 6.042], [3.689, 8.297, 10.462], [9.753, 10.49, 5.51], [1.272, 7.04, 7.738], [3.32, 6.911, 11.268], [5.799, 8.831, 5.583], [4.13, 9.27, 11.663], [2.869, 7.014, 5.556], [0.703, 2.453, 11.768], [7.788, 0.97, 8.633], [6.238, 1.427, 8.422], [0.658, 9.84, 6.006], [8.685, 5.033, 9.916], [2.009, 0.063, 5.451], [8.813, 7.206, 11.26], [0.725, 9.852, 7.615], [7.878, 0.392, 10.102], [0.824, 8.934, 15.734], [3.978, 0.544, 7.239], [3.627, 3.347, 5.864], [10.297, 7.69, 10.864], [0.969, 0.602, 9.934], [5.976, 8.555, 7.176], [4.214, 4.76, 5.265], [7.401, 4.099, 7.375], [2.7, 5.408, 9.322], [0.605, 8.22, 12.147], [4.002, 1.966, 9.581], [8.513, 5.632, 11.488], [1.243, 5.866, 8.839], [8.106, 0.841, 11.64], [4.308, 4.369, 10.917], [1.035, 9.66, 9.174], [9.49, 5.262, 12.819], [4.566, 9.791, 5.1], [4.319, 6.324, 5.76], [9.622, 0.404, 11.943], [0.516, 6.387, 10.179], [6.724, 4.569, 22.266], [9.312, 2.816, 23.364], [4.061, 9.818, 23.357], [1.36, 3.397, 16.014], [9.314, 9.815, 23.362], [8.165, 1.069, 23.79], [5.315, 6.316, 21.781], [2.594, 6.318, 21.977], [1.478, 4.569, 22.268], [7.746, 7.852, 18.271], [3.555, 5.771, 18.576], [-0.016, 2.812, 19.664], [9.311, 6.314, 23.364], [5.356, 4.571, 23.74], [1.296, 1.09, 20.023], [6.151, 3.058, 17.932], [0.105, 8.07, 23.73], [6.646, 7.935, 20.165], [7.064, 7.298, 13.24], [1.478, 8.069, 22.26], [2.659, 2.017, 16.263], [8.164, 4.569, 23.792], [1.698, 3.244, 13.925], [0.104, 4.564, 23.738], [5.445, 5.428, 14.128], [9.155, 0.791, 19.638], [5.055, 6.582, 19.677], [2.536, 1.34, 18.107], [8.893, 6.018, 18.602], [6.727, 8.063, 22.262], [3.301, 2.958, 18.985], [2.591, 2.82, 21.98], [4.31, 0.687, 18.931], [4.829, 8.852, 13.905], [1.056, 10.118, 17.825], [0.066, 2.811, 21.782], [5.128, 2.616, 19.508], [7.846, 6.314, 21.97], [6.726, 1.101, 20.119], [5.312, 2.826, 21.781], [6.728, 1.068, 22.262], [2.591, 9.819, 21.969], [0.173, 9.761, 19.668], [5.354, 1.07, 23.729], [7.006, 9.286, 14.089], [5.379, 9.634, 19.588], [8.165, 8.061, 23.79], [6.397, 6.254, 18.149], [7.84, 2.82, 21.976], [2.914, 8.072, 23.787], [7.405, 9.959, 18.684], [4.062, 2.82, 23.367], [4.059, 8.227, 19.98], [1.475, 1.068, 22.263], [9.361, 8.288, 19.48], [2.914, 1.067, 23.788], [1.251, 8.116, 20.18], [0.063, 9.82, 21.776], [5.355, 8.069, 23.733], [4.694, 8.797, 16.109], [7.368, 4.516, 18.479], [2.914, 4.572, 23.797], [4.063, 6.319, 23.366], [0.111, 6.483, 19.57], [5.314, 9.814, 21.774], [8.947, 8.107, 16.728], [6.166, 10.075, 15.633], [8.725, 3.438, 19.357], [0.07, 6.314, 21.783], [0.851, 4.606, 20.075], [0.105, 1.063, 23.736], [7.837, 9.816, 21.98], [10.077, 6.86, 14.668], [1.863, 3.204, 12.462], [1.95, 4.629, 11.843], [10.078, 4.399, 15.138], [2.583, 8.587, 13.36], [5.542, 8.566, 17.862], [6.326, 7.414, 15.52], [1.541, 10.437, 12.428], [1.612, 9.558, 16.668], [2.946, 9.829, 16.544], [1.537, 9.082, 12.664], [2.682, 6.167, 17.382], [9.398, 5.508, 14.385], [3.367, 7.184, 16.502], [7.838, 0.488, 19.441], [2.418, 4.922, 16.5], [6.511, 6.394, 14.365], [7.902, 5.531, 14.831], [3.868, 8.913, 12.996], [0.677, 2.669, 17.752], [6.164, 4.538, 20.107], [8.989, 9.25, 14.408], [3.105, 2.382, 12.034], [1.292, 6.606, 17.892]]}, "run_times": ["melt and quench of 2 cells with the learned potential PET-MAD, 64 runs (168 atoms): 2,124 to 6,098 s each on 4 vCPUs (AMD EPYC, Intel Xeon).", "r²SCAN relaxation, 128 runs (168 atoms): 118 to 1,279 s each on 16 vCPUs (AMD EPYC, Intel Xeon).", "HSE06 single point, 4 runs (168 atoms): 417 to 1,063 s each on 16 vCPUs (AMD EPYC, Intel Xeon)."]}